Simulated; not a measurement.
{"formula": "Sc3Nb2WC6", "space_group": "C2/m", "property": "plasma frequency and Fermi velocity", "method": {"name": "r²SCAN", "program": "The DFT code and BoltzTraP2 26.3.1", "known_error": "In our tests on 28 metals, its plasma frequencies missed the measured ones by 13% in the median and were mostly too high, most of all in the magnets Fe and FeSn, at 1.7 and 2.6 times the measured."}, "notes": ["BoltzTraP2 interpolated the bands from 1233 irreducible k-points. The sums over the Fermi surface are at 300 K, without spin–orbit coupling. The plasma frequency is Drude's, unscreened. All electrons are taken to have one mean free path λ, which isn't calculated. Correlations that make electrons heavier are left out."], "structure": {"cell": {"a": 5.497, "b": 9.522, "c": 5.592, "beta": 109.12}, "sites": [["Sc", "2a", 0, 0, 0], ["Sc", "4g", 0, 0.3328, 0], ["Nb", "4h", 0, 0.1664, 0.5], ["W", "2d", 0, 0.5, 0.5], ["C", "4i", 0.2498, 0, 0.7336], ["C", "8j", 0.2419, 0.336, 0.7335]], "relaxed_in": "r²SCAN", "starting_structure": "a calculated one from the Alexandria database"}, "values": {"plasma_frequency_eV": 4.31, "rms_fermi_velocity_1e5_m_per_s": 6.43, "resistivity_times_mean_free_path_1e-16_ohm_m2": 17.2, "lowest_plasma_frequency_eV": 4.21, "highest_plasma_frequency_eV": 4.42, "resistivity_times_mean_free_path_along_best_axis_1e-16_ohm_m2": 16.3, "resistivity_times_mean_free_path_along_worst_axis_1e-16_ohm_m2": 18.2}, "ground_state": {"method": "r²SCAN", "program": "dft", "energy_above_hull_meV_per_atom": 0, "magnetic_order": "none"}, "notes_on_the_results": {"notes": ["The plasma frequency is 4.42 eV at 12° from a, 4.28 along b and 4.21 at 12° from the normal to the ab plane, with a root mean square of 4.31. On their own k-mesh, these sums have 0.20 states per eV and atom at the Fermi level.", "The resistivity times λ is 16.3 × 10⁻¹⁶ Ω m² at 13° from a, 17.3 along b and 18.2 at 13° from the normal to the ab plane, with a harmonic mean of 17.2."]}, "run_times": {"this_property": ["r²SCAN single point with band energies, 5 runs (12 atoms, 288 k-points): from 11 s (bands at 159 k-points) to 23 s (bands at 1,233 k-points) on 16 vCPUs (AMD EPYC), summing to 81 s.", "BoltzTraP2, band interpolation and Boltzmann transport, 3 runs (12 atoms, 6 bands): from 4 s (159 irreducible k-points) to 8 s (1,233 irreducible k-points) on 4 vCPUs (AMD EPYC), summing to 16 s.", "Together these used 23 vCPU-minutes."]}}